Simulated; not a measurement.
{"formula": "KBiGeS3", "space_group": "P2_1/m", "property": "relaxed structure and formation energy", "method": {"name": "r²SCAN+rVV10", "program": "dft"}, "notes": ["A learned potential took the relaxation's first steps, and DFT finished it. No distortion of lower symmetry was looked for, except any that an order of spins or orbitals brings, so the crystal may be unstable against one.", "The values with spin–orbit coupling rest on a further run, with no atom moved. All the others leave it out. In our tests on four compounds of Pb, formation energies lay 0.12 eV per atom below measured enthalpies on average without the coupling, and 0.03 below with it.", "The hull is built from a list of measured and predicted phases of these elements, in the same method. Most of those were relaxed by a learned potential and then loosely by DFT, which in a few left the potential's cell as it was.", "Without spin–orbit coupling, which lowers free atoms of Tl, Pb, Bi and Po, the cohesive energy is too high.", "A label such as S1 counts that element's sites, in the structure's order.", "Our list of phases has no other structure of this formula, so none was compared.", "Without spin–orbit coupling, the gap in r²SCAN+rVV10 of a compound of Pb, Bi or Po can be far wider than the real one, as it is in PbTe and Bi₂Te₃.", "With spin–orbit coupling a gap in r²SCAN+rVV10 is usually too narrow, so it needn't be nearer the real one than the gap without."], "structure": {"cell": {"a": 8.134, "b": 3.887, "c": 10.83, "beta": 107.2}, "sites": [["K", "2e", 0.251, 0.25, 0.2953], ["Bi", "2e", 0.6443, 0.25, 0.154], ["Ge", "2e", 0.1262, 0.25, 0.5598], ["S", "2e", 0.0856, 0.25, 0.7609], ["S", "2e", 0.6063, 0.25, 0.8855], ["S", "2e", 0.6677, 0.25, 0.4175]], "relaxed_in": "r²SCAN+rVV10", "before_relaxation": {"source": "a calculated one from the Alexandria database", "space_group": "P2_1/m", "cell": {"a": 8.25, "b": 3.947, "c": 11.182, "beta": 107.79}, "sites": [["K", "2e", 0.2476, 0.25, 0.288], ["Bi", "2e", 0.6448, 0.25, 0.1528], ["Ge", "2e", 0.1294, 0.25, 0.5634], ["S", "2e", 0.0867, 0.25, 0.76], ["S", "2e", 0.6028, 0.25, 0.8877], ["S", "2e", 0.6665, 0.25, 0.4085]]}}, "values": {"formation_energy_eV_per_atom": -0.688, "energy_above_hull_meV_per_atom": 71, "cohesive_energy_eV_per_atom": 3.48, "band_gap_eV": 1.22, "gap_is_direct": false, "least_direct_gap_eV": 1.43, "density_g_per_cm3": 4.23, "volume_Å3_per_atom": 27.26, "magnetic_order": "none", "formation_energy_with_spin_orbit_eV_per_atom": -0.629, "band_gap_with_spin_orbit_eV": 0.96, "least_direct_gap_with_spin_orbit_eV": 1.21, "dimensions_of_bonding": 3, "is_polar": false, "nearest_neighbours_Å": {"Ge–S": 2.3, "Bi–S": 2.76, "K–S": 3.21}, "neighbours": {"K": "7 S at 3.21 to 3.56 Å and 1 Ge at 3.31 Å", "Bi": "6 S at 2.76 to 2.87 Å [BiS₆ octahedron, angles 82 to 100°]", "Ge": "3 S (1 at 2.30 and 2 at 2.53 Å) and 2 Ge at 2.84 Å [GeS₃, with angles of 100 and 101°]", "S1": "1 Ge at 2.30 Å, 2 Bi at 2.87 Å and 2 K at 3.26 Å", "S2": "3 Bi (2 at 2.76 and 1 at 2.83 Å) and 2 K at 3.21 Å", "S3": "2 Ge at 2.53 Å (100° apart), 1 Bi at 2.80 Å and 3 K (1 at 3.25 and 2 at 3.56 Å)"}, "shortest_distances_of_other_pairs_Å": {"Bi–Ge": 3.67, "K–K": 3.89, "Bi–Bi": 3.89, "K–Bi": 3.93}, "lowest_mixture_of_other_formulas": [{"formula": "KBiGeS4", "space_group": "P2_1/c", "share_of_atoms": 0.583, "formation_energy_eV_per_atom": -0.756, "structure_is_from": "the Materials Project"}, {"formula": "KBiS2", "space_group": "R-3m", "share_of_atoms": 0.333, "formation_energy_eV_per_atom": -0.952, "structure_is_from": "the Materials Project"}, {"formula": "Ge", "share_of_atoms": 0.083}], "energy_above_that_mixture_meV_per_atom": 71}, "notes_on_the_results": {"notes": ["Through its 6 S, Bi shares edges with 4 Bi and 2 Ge. Through its 3 S, Ge shares edges with 2 Bi, and corners with 2 Ge (Ge–S–Ge 100°). That count leaves out K.", "The formation energy is relative to bcc K, rhombohedral Bi, diamond Ge and orthorhombic S₈.", "No moments survive from a start with parallel spins.", "The band gap is indirect, from a point near k = (0.48, 0.14, −0.02) to a point near k = (0.06, 0, −0.25). The least direct gap lies at a point near k = (0.03, 0, −0.17). Here k is in the reciprocal axes of the conventional cell."], "on_the_method": {"known_error": "On compounds with a large volume per atom in our tests, it missed measured formation enthalpies by 0.06 eV per atom and volumes by 1.7% on average. Its competing phases and elements may have used any of our builds. Put on one zero, their energies agreed within 0.13 meV per atom in nine of ten, but about one magnetic run in fifty ended in another state."}}, "run_times": {"relaxation_and_ground_state": ["The learned potential PET-MAD, first guess at the structure, which DFT may not use (12 atoms): 9 s on 4 vCPUs (AMD EPYC).", "r²SCAN+rVV10 single point, 2 runs (12 atoms): 9 s (18 k-points) and 13 s (30 k-points, spin-polarised) on 4 vCPUs (Intel Xeon).", "r²SCAN+rVV10 single point (12 atoms, 120 k-points): 3 s on 16 vCPUs (AMD EPYC).", "r²SCAN+rVV10 relaxation (12 atoms, 30 k-points, 9 steps): 5 s on 16 vCPUs (AMD EPYC).", "r²SCAN+rVV10 single point with band energies, 3 runs (12 atoms, 30 k-points): from 4 s (bands at 70 k-points) to 8 s (bands at 43 k-points) on 16 vCPUs, summing to 19 s.", "r²SCAN+rVV10+SOC single point with band energies, 2 runs (12 atoms, 18 k-points): 12 s (bands at 17 k-points) and 14 s (with a search for the band edges over many further k-points) on 16 vCPUs (Intel Xeon).", "Together these used 16 vCPU-minutes."]}}